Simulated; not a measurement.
{"formula": "Ba3LaSn2O9", "space_group": "P-3m1", "property": "plasma frequency and Fermi velocity", "method": {"name": "r²SCAN", "program": "The DFT code and BoltzTraP2 26.3.1", "known_error": "In our tests on 28 metals, its plasma frequencies missed the measured ones by 13% in the median and were mostly too high, most of all in the magnets Fe and FeSn, at 1.7 and 2.6 times the measured."}, "notes": ["BoltzTraP2 interpolated the bands from 724 irreducible k-points. The sums over the Fermi surface are at 300 K, without spin–orbit coupling. The plasma frequency is Drude's, unscreened. All electrons are taken to have one mean free path λ, which isn't calculated. Correlations that make electrons heavier are left out.", "These are the figures of the magnetic order that is given, and can change much with that order.", "The remaining notes are on the crystal's structure and ground state.", "r²SCAN can give a metal moments that are too large, or that the real one lacks, and can choose the wrong order."], "caution": "The crystal's structure or ground state is in some doubt; see the notes after the results.", "structure": {"cell": {"a": 6.044, "c": 7.544}, "sites": [["Ba", "1a", 0, 0, 0], ["Ba", "2d", "1/3", "2/3", 0.3191], ["La", "1b", 0, 0, 0.5], ["Sn", "2d", "1/3", "2/3", 0.8436], ["O", "3e", 0.5, 0, 0], ["O", "6i", 0.1751, 0.8249, 0.6892]], "relaxed_in": "r²SCAN", "starting_structure": "a calculated one from the Alexandria database"}, "values": {"plasma_frequency_eV": 0.9, "rms_fermi_velocity_1e5_m_per_s": 0.99, "resistivity_times_mean_free_path_1e-16_ohm_m2": 64.8, "lowest_plasma_frequency_eV": 0.72, "highest_plasma_frequency_eV": 0.98, "resistivity_times_mean_free_path_along_best_axis_1e-16_ohm_m2": 56.0, "resistivity_times_mean_free_path_along_worst_axis_1e-16_ohm_m2": 94.4, "spin_polarisation_of_current_percent": -99}, "ground_state": {"method": "r²SCAN", "program": "dft", "energy_above_hull_meV_per_atom": 93, "magnetic_order": "ferromagnetic", "kind_of_order_is_decided_in_this_method": false}, "notes_on_the_results": {"notes": ["The plasma frequency is 0.98 eV in the ab plane and 0.72 along c, with a root mean square of 0.90.", "The resistivity times λ is 56.0 × 10⁻¹⁶ Ω m² in the ab plane and 94.4 along c, with a harmonic mean of 64.8.", "The mean plasma frequency is 0.05 eV for the majority spin and 0.90 eV for the minority spin, which add in squares. In these sums the two spins have 0.00 and 0.50 states per eV and atom. With one relaxation time, the current's spin polarisation is 99%, in favour of the minority spin.", "The remaining notes are on the crystal's structure and ground state.", "The magnetic order is undecided, since a rougher run with opposed spins, which are slight within the atomic spheres, ended near or below parallel spins and wasn't followed up.", "The ground state's Fermi level lies about 0.1 eV below a gap of about 3.4 eV, with 1 hole between them for every 15 atoms. The crystal's carriers and moments are those of holes in its anions' p bands. A functional without exact exchange spreads such holes too far, and so can a hybrid on the same symmetric structure. A real crystal would probably trap them, on single anions or in bonds between two, and not be a magnetic metal."]}, "run_times": {"this_property": ["r²SCAN single point with band energies, 7 runs (15 atoms, 448 k-points, spin-polarised): from 20 s (bands at 50 k-points) to 51 s (bands at 320 k-points) on 16 vCPUs (AMD EPYC), summing to 4.2 min.", "BoltzTraP2, band interpolation and Boltzmann transport, 4 runs (15 atoms, 15 bands): from 5 s (238 irreducible k-points) to 9 s (724 irreducible k-points) on 4 vCPUs (AMD EPYC), summing to 26 s.", "Together these used 68 vCPU-minutes."]}}